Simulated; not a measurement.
{"formula": "Ba4Ir2CuZn", "space_group": "P-6m2", "property": "plasma frequency and Fermi velocity", "method": {"name": "r²SCAN+rVV10", "program": "The DFT code and BoltzTraP2 26.3.1", "known_error": "In our tests on 28 metals, its plasma frequencies missed the measured ones by 13% in the median and were mostly too high, most of all in the magnets Fe and FeSn, at 1.7 and 2.6 times the measured."}, "notes": ["BoltzTraP2 interpolated the bands from 192 irreducible k-points. The sums over the Fermi surface are at 300 K, without spin–orbit coupling. The plasma frequency is Drude's, unscreened. All electrons are taken to have one mean free path λ, which isn't calculated. Correlations that make electrons heavier are left out."], "structure": {"cell": {"a": 4.39, "c": 16.897}, "sites": [["Ba", "2g", 0, 0, 0.3758], ["Ba", "2h", "1/3", "2/3", 0.1186], ["Ir", "1e", "2/3", "1/3", 0], ["Ir", "1f", "2/3", "1/3", 0.5], ["Cu", "1a", 0, 0, 0], ["Zn", "1d", "1/3", "2/3", 0.5]], "relaxed_in": "r²SCAN+rVV10", "starting_structure": "a calculated one from the Open Quantum Materials Database"}, "values": {"plasma_frequency_eV": 2.17, "rms_fermi_velocity_1e5_m_per_s": 3.01, "resistivity_times_mean_free_path_1e-16_ohm_m2": 33.6, "lowest_plasma_frequency_eV": 1.97, "highest_plasma_frequency_eV": 2.27, "resistivity_times_mean_free_path_along_best_axis_1e-16_ohm_m2": 31.5, "resistivity_times_mean_free_path_along_worst_axis_1e-16_ohm_m2": 38.8}, "ground_state": {"method": "r²SCAN+rVV10", "program": "dft", "energy_above_hull_meV_per_atom": 16, "magnetic_order": "none"}, "notes_on_the_results": {"notes": ["The plasma frequency is 2.27 eV in the ab plane and 1.97 along c, with a root mean square of 2.17. On their own k-mesh, these sums have 0.70 states per eV and atom at the Fermi level.", "The resistivity times λ is 31.5 × 10⁻¹⁶ Ω m² in the ab plane and 38.8 along c, with a harmonic mean of 33.6."]}, "run_times": {"this_property": ["r²SCAN+rVV10 single point with band energies (8 atoms, 243 k-points, bands at 32 k-points): 21 s on 4 vCPUs (AMD EPYC).", "r²SCAN+rVV10 single point with band energies, 4 runs (8 atoms, 243 k-points): from 12 s (bands at 81 k-points) to 24 s (bands at 320 k-points) on 16 vCPUs (AMD EPYC), summing to 75 s.", "BoltzTraP2, band interpolation and Boltzmann transport, 3 runs (8 atoms): from 2 s (4 bands, 32 irreducible k-points) to 3 s (5 bands, 192 irreducible k-points) on 4 vCPUs (AMD EPYC), summing to 8 s.", "Together these used 22 vCPU-minutes."]}}